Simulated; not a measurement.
{"formula": "Tl3Al2F9", "space_group": "R-3c", "property": "relaxed structure and formation energy", "method": {"name": "r²SCAN", "program": "our DFT code", "known_error": "On oxides and halides in our tests, it missed measured formation enthalpies by 0.07 eV per atom and volumes by 1% on average. Its competing phases and elements may have used any of our builds. Put on one zero, their energies agreed within 0.13 meV per atom in nine of ten, but about one magnetic run in fifty ended in another state."}, "notes": ["A learned potential took the relaxation's first steps, and DFT finished it. No distortion of lower symmetry was looked for, except any that an order of spins or orbitals brings, so the crystal may be unstable against one.", "The values with spin–orbit coupling rest on a further run, with no atom moved. All the others leave it out. In our tests on six compounds, our DFT code and VASP differed by 0.01 eV per atom on average in the coupling's effect on the formation energy.", "The hull is built from a list of measured and predicted phases of these elements, in the same method. Most of those were relaxed by a learned potential and then loosely by DFT, which in a few left the potential's cell as it was.", "Without spin–orbit coupling, which lowers free atoms of Tl, Pb, Bi and Po, the cohesive energy is too high.", "A label such as F1 counts that element's sites, in the structure's order.", "The formation energy is relative to hcp Tl, fcc Al and F₂ molecules.", "Our list of phases has no other structure of this formula, so none was compared.", "Without spin–orbit coupling, the gap in r²SCAN of a halide of Tl or Pb is typically about 10% too narrow.", "With spin–orbit coupling a gap in r²SCAN is usually too narrow, so it needn't be nearer the real one than the gap without."], "structure": {"cell": {"a": 10.302, "c": 14.103}, "sites": [["Tl", "18e", 0.3466, 0, 0.25], ["Al", "12c", 0, 0, 0.1545], ["F", "18e", 0.8677, 0, 0.25], ["F", "36f", 0.002, 0.1507, 0.403]], "relaxed_in": "r²SCAN", "before_relaxation": {"source": "a calculated one from the Alexandria database", "space_group": "R-3c", "cell": {"a": 10.476, "c": 14.8}, "sites": [["Tl", "18e", 0.3468, 0, 0.25], ["Al", "12c", 0, 0, 0.1576], ["F", "18e", 0.8681, 0, 0.25], ["F", "36f", 0.0017, 0.1496, 0.3982]]}}, "values": {"formation_energy_eV_per_atom": -3.045, "energy_above_hull_meV_per_atom": 29, "cohesive_energy_eV_per_atom": 4.57, "band_gap_eV": 5.49, "gap_is_direct": false, "least_direct_gap_eV": 5.54, "density_g_per_cm3": 6.44, "volume_Å3_per_atom": 15.43, "magnetic_order": "none", "formation_energy_with_spin_orbit_eV_per_atom": -3.001, "band_gap_with_spin_orbit_eV": 5.19, "least_direct_gap_with_spin_orbit_eV": 5.24, "dimensions_of_bonding": 3, "is_polar": false, "nearest_neighbours_Å": {"Al–F": 1.74, "Tl–F": 2.89}, "neighbours": {"Tl": "12 F at 2.89 to 3.13 Å [TlF₁₂ anticuboctahedron]", "Al": "6 F (3 at 1.74 and 3 at 1.92 Å) [AlF₆ octahedron, angles 76 to 100°]", "F1": "2 Al at 1.92 Å (89° apart) and 4 Tl (2 at 3.09 and 2 at 3.12 Å)", "F2": "1 Al at 1.74 Å and 4 Tl (1 at 2.89, 2 at 2.96 and 1 at 3.13 Å)"}, "shortest_distances_of_other_pairs_Å": {"Al–Al": 2.69, "Tl–Al": 3.51}, "lowest_mixture_of_other_formulas": [{"formula": "TlAlF4", "space_group": "C2/c", "share_of_atoms": 0.643, "formation_energy_eV_per_atom": -3.263, "structure_is_from": "the Materials Project"}, {"formula": "Tl3AlF6", "space_group": "Pnma", "share_of_atoms": 0.357, "formation_energy_eV_per_atom": -2.735, "structure_is_by_analogy": true}], "energy_above_that_mixture_meV_per_atom": 29}, "notes_on_the_results": {"notes": ["Through its 12 F, Tl shares faces with 8 Tl and 4 Al, and corners with 6 Tl and 4 Al. Through its 6 F, Al shares faces with 6 Tl and 1 Al, and corners with 6 Tl.", "No moments survive from a start with parallel spins.", "The band gap is indirect, from Γ to a point near k = (0, 0, 1). The least direct gap lies at a point near k = (0, 0, 0.95). Here k is in the reciprocal axes of the conventional cell."]}, "run_times": {"relaxation_and_ground_state": ["The learned potential PET-MAD, first guess at the structure, which DFT may not use (28 atoms): 13 s on 4 vCPUs (AMD EPYC).", "Our DFT code, r²SCAN single point, 2 runs (28 atoms, 3×3×3 k-mesh): 14 s and 24 s (spin-polarised) on 4 vCPUs (Intel Xeon).", "Our DFT code, r²SCAN relaxation, 2 runs (28 atoms): 11 s (108 k-points, 2 steps) and 12 s (3×3×3 k-mesh, 7 steps) on 16 vCPUs (Intel Xeon).", "Our DFT code, r²SCAN single point with band energies, 2 runs (28 atoms, 3×3×3 k-mesh): 11 s (bands at 21 k-points) and 17 s (bands at 30 k-points) on 16 vCPUs (Intel Xeon).", "Our DFT code, r²SCAN+SOC single point with band energies, 2 runs (28 atoms, 3×3×3 k-mesh): 16 s (with a search for the band edges over many further k-points) and 22 s (bands at 11 k-points) on 16 vCPUs (Intel Xeon).", "Together these used 27 vCPU-minutes."]}}